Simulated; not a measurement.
{"formula": "C15H14N2O4", "space_group": "C2/c", "property": "Bader charges", "method": {"name": "r²SCAN+rVV10, with Bader's analysis of the density", "program": "our DFT code", "known_error": "In our tests on over 100 crystals, our DFT code's and VASP's mean charges of an element differed by 0.01 e in the median, and by about 0.3 e at most, in perchlorates, where our DFT code's match a calculation with all the electrons."}, "notes": ["Sites are numbered by element in the order of the structure's list, and are given only where an element's atoms differ by 0.05 e or more.", "A Bader charge is not an oxidation state: in a salt it's usually smaller, and in an alloy it also counts how the atoms share the space.", "Our own script averages the atoms' charges, and gives any maximum of the density on a bond between two like atoms of a non-metal or metalloid to those atoms.", "The remaining notes are on the crystal's structure and ground state.", "In a crystal of molecules, the gap in r²SCAN+rVV10 was typically 35 to 45% narrower than by G₀W₀ in our tests."], "structure": {"cell": {"a": 23.613, "b": 4.776, "c": 11.444, "beta": 99.91}, "sites": [["C", "4e", 0, 0.086, 0.25], ["C", "8f", 0.0161, 0.0833, 0.8617], ["C", "8f", 0.0846, 0.4158, 0.9456], ["C", "8f", 0.129, 0.381, 0.4241], ["C", "8f", 0.1469, 0.3503, 0.3148], ["C", "8f", 0.1528, 0.2047, 0.5168], ["C", "8f", 0.1881, 0.1502, 0.3039], ["C", "8f", 0.2098, 0.0124, 0.9023], ["H", "8f", 0.0194, 0.2144, 0.6205], ["H", "8f", 0.0295, 0.0524, 0.4378], ["H", "8f", 0.0355, 0.222, 0.2363], ["H", "8f", 0.1278, 0.4764, 0.2396], ["H", "8f", 0.1383, 0.2193, 0.6016], ["H", "8f", 0.2028, 0.1181, 0.2201], ["H", "8f", 0.2423, 0.1711, 0.8979], ["O", "8f", 0.0635, 0.2676, 0.8488], ["O", "8f", 0.0684, 0.3891, 0.0403], ["N", "8f", 0.1923, 0.0116, 0.5072]], "relaxed_in": "r²SCAN+rVV10", "starting_structure": "a measured one from the Crystallography Open Database"}, "values": {"mean_charges_e": {"C": 0.42, "H": 0.08, "O": -1.19, "N": -1.3}, "charges_of_unlike_sites_e": {"C1": 0.04, "C2": 0.42, "C3": 1.64, "C4": -0.02, "C5": -0.03, "C6": 0.59, "C7": -0.03, "C8": 0.53, "H1": 0.07, "H2": 0.06, "H3": 0.05, "H4": 0.11, "H5": 0.07, "H6": 0.1, "H7": 0.1, "O1": -1.15, "O2": -1.23}, "mean_basin_volumes_Å3": {"C": 9.2, "H": 6.0, "O": 15.6, "N": 15.6}}, "ground_state": {"method": "r²SCAN+rVV10", "program": "our DFT code", "energy_above_hull_meV_per_atom": 224, "magnetic_order": "none"}, "notes_on_the_results": {"notes": ["The remaining notes are on the crystal's structure and ground state.", "Its volume ends 5% smaller than in the measured structure from which it began. The calculation leaves out thermal and zero-point expansion."]}, "run_times": {"this_property": ["Our DFT code, r²SCAN+rVV10 single point with Bader charges (70 atoms, 80 k-points): 29 s on 16 vCPUs (AMD EPYC)."]}}